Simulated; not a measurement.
{"formula": "Fe4Co", "space_group": "I4/m", "property": "relaxed structure and formation energy", "method": {"name": "r²SCAN", "program": "dft", "known_error": "On magnetic metals in our tests, it missed measured formation enthalpies by 0.08 eV per atom and volumes by 2% on average. Its competing phases and elements may have used one too. Put on one zero, their energies agreed within 0.13 meV per atom in nine of ten, but about one magnetic run in fifty ended in another state."}, "notes": ["A learned potential took the relaxation's first steps, and DFT finished it. No distortion of lower symmetry was looked for, except any that an order of spins or orbitals brings, so the crystal may be unstable against one.", "The hull is built from a list of measured and predicted phases of these elements, in the same method. Most of those were relaxed by a learned potential and then loosely by DFT, which in a few left the potential's cell as it was.", "In our tests the cohesive energies of 22 transition metals missed by 0.4 eV per atom on average, and a compound carries its elements' errors in proportion.", "The states at the Fermi level are averaged over about 0.1 eV.", "The formation energy is relative to ferromagnetic bcc Fe and ferromagnetic fcc Co (lower in r²SCAN than its usual form).", "r²SCAN puts the magnetic metals Cr, Fe and Co too low in energy beside many of their compounds, so one that has been made can seem unstable, most of all where that element is among its competing phases. In our tests, the formation energies of CoSb, Co₂P, Zr₂Co, HfCo₂, FeGe, FeSi and Cr₃Si lay about 0.1 to 0.2 eV per atom above measured ones, but those of Pt's alloys with Cr or Fe (CrPt₃, FePt, FePt₃ and Fe₃Pt) lay about as far below.", "r²SCAN can give a metal moments that are too large, or that the real one lacks, and can choose the wrong order."], "structure": {"cell": {"a": 6.385, "c": 2.831}, "sites": [["Fe", "8h", 0.2039, 0.4029, 0], ["Co", "2a", 0, 0, 0]], "relaxed_in": "r²SCAN", "before_relaxation": {"source": "a calculated one from the Alexandria database", "space_group": "I4/m", "cell": {"a": 6.368, "c": 2.857}, "sites": [["Fe", "8h", 0.2017, 0.4009, 0], ["Co", "2a", 0, 0, 0]]}}, "values": {"formation_energy_eV_per_atom": -0.105, "energy_above_hull_meV_per_atom": 0, "cohesive_energy_eV_per_atom": 4.78, "band_gap_eV": 0.0, "states_at_fermi_level_per_eV_per_atom": 0.46, "unenhanced_sommerfeld_coefficient_mJ_per_K2_per_mol_of_atoms": 1.07, "density_g_per_cm3": 8.12, "volume_Å3_per_atom": 11.54, "magnetic_order": "ferromagnetic", "kind_of_order_is_decided_in_this_method": true, "net_moment_μB_per_formula_unit": 12.44, "dimensions_of_bonding": 3, "is_polar": false, "nearest_neighbours_Å": {"Fe–Co": 2.44}, "neighbours": {"Fe": "3 Co (2 at 2.44 and 1 at 2.88 Å) and 11 Fe (6 at 2.48 and 5 at 2.81 to 2.88 Å)", "Co": "12 Fe (8 at 2.44 and 4 at 2.88 Å) and 2 Co at 2.83 Å"}, "lowest_mixture_of_other_formulas": [{"formula": "Fe5Co2", "space_group": "R-3m", "share_of_atoms": 0.509, "formation_energy_eV_per_atom": -0.146, "structure_is_from": "Alexandria"}, {"formula": "Fe8Co", "space_group": "I4/mmm", "share_of_atoms": 0.491, "formation_energy_eV_per_atom": -0.058, "structure_is_from": "Alexandria"}], "energy_above_that_mixture_meV_per_atom": -1}, "notes_on_the_results": {"notes": ["Another structure of this formula, one from Alexandria in space group I4/mmm, lies 4 meV per atom below the crystal, which counts as a tie, and has nearly the same volume."]}, "run_times": {"relaxation_and_ground_state": ["The learned potential PET-OMat, first guess at the structure, which DFT may not use (5 atoms): 9 s on 4 vCPUs (AMD EPYC).", "r²SCAN single point, 8 runs (5 atoms): from 9 s (160 k-points, spin-polarised) to 30 s (1,029 k-points, spin-polarised, light settings) on 4 vCPUs (AMD EPYC), summing to 2.5 min.", "r²SCAN single point, 6 runs (spin-polarised): from 8 s (10 atoms, 540 k-points, light settings) to 19 s (10 atoms, 640 k-points, light settings) on 16 vCPUs (AMD EPYC), summing to 78 s.", "r²SCAN relaxation, 4 runs (spin-polarised): from 9 s (5 atoms, 648 k-points, 6 steps) to 37 s (10 atoms, 336 k-points, 10 steps) on 16 vCPUs (AMD EPYC), summing to 91 s.", "r²SCAN single point (5 atoms, 1,029 k-points, spin-polarised, light settings): 2.7 min on 4 vCPUs (AMD EPYC).", "r²SCAN single point (10 atoms, 540 k-points, spin-polarised, light settings): 2.9 min on 16 vCPUs (AMD EPYC).", "r²SCAN single point with band energies (5 atoms, 1,536 k-points, bands at 550 k-points, spin-polarised): 18 s on 16 vCPUs (AMD EPYC).", "Together these used 2.0 vCPU-hours."]}}